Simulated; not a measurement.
{"material": "amorphous Ta₅₇Nb₂₉Hf₁₄ oxide", "family": "optical oxide films and glasses", "design": {"base": "Ta", "second": "Nb", "second_percent": 29, "third": "Hf", "third_percent": 14, "fourth": null, "fourth_percent": 0}, "nominal_atomic_percent": {"Hf": 4.08, "Nb": 8.45, "O": 70.85, "Ta": 16.62}, "method": "One cell of this glass, which learned potentials quenched from the melt and DFT then relaxed. One cell's values scatter about the glass's. Springs kept the hot anions from pairing. So fast a quench leaves more disorder than a real glass has, and the composition may really crystallise or unmix. VASP then calculated the cells in r²SCAN+rVV10 at one k-point, without spin. A cell counts as relaxed if no force is over 0.15 eV/Å. A learned potential proposes how the ions follow a strain or a field, and directions in which it slides are pinned. That can leave one cell's modulus a fifth too high. The moduli are Voigt's averages, an upper bound. Neighbours are counted within 1.32 times the cation's usual distance to its three nearest anions, and their means are over the cations. The mean bond length averages each kind of bond's median. The formation energy is from the elements' crystals and molecules, whose runs had their own cutoff and k-meshes, with no correction. The electrons' responses are plain r²SCAN's. The spectrum is of independent electrons on a finer mesh, with the empty bands raised by HSE06's shift. Tauc's line is fitted where α is 30,000 to 200,000 per cm, and no gap is given where it ends well below the cells' lowest transitions. The index is at 633 nm, from ε∞ in a finite field, with that spectrum's dispersion.", "check_against_measurements": {"summary": "Against measurements on dense films and bulk glasses of oxides and oxynitrides, this method's mean error, and its root-mean-square error in a change, were: density 1% low and 5% (45 cases); Young's modulus 18% low and 21% (29 cases); index 1% high and 3% (34 cases); dielectric constant κ 3% low and 37% (76 cases); Tauc gap 13% low and 23% (31 cases, and 1 with no value). Over amorphous materials of all sorts, they were 1% high and 2% for 50 bond lengths, and 1% high and 13% for 53 coordination numbers. No formation energy or thermal conductivity was compared.", "properties": {"density": {"bar": "met", "least_change_taken_as_resolved": "12%"}, "Young's modulus": {"bar": "missed, with an error in a change of 21% (23% among films), against a bar of 11% and 64% for predicting no change", "least_change_taken_as_resolved": "26%"}, "refractive index": {"bar": "missed, with an error in a change of 4.1% among films, against a bar of 3.5% and 19% for predicting no change", "least_change_taken_as_resolved": "7%"}, "dielectric constant κ": {"bar": "missed, with an error in a change of 37% (45% among films), against a bar of 15% and 90% for predicting no change", "least_change_taken_as_resolved": "57%"}, "Tauc gap": {"bar": "missed, with an error in a change of 23%, against a bar of 9% and 39% for predicting no change", "least_change_taken_as_resolved": "26%"}, "mean bond length": {"bar": "missed, with an error in a change of 2.7% among films, against a bar of 2% and 22% for predicting no change", "least_change_taken_as_resolved": "4%"}, "mean coordination number": {"bar": "missed, with an error in a change of 13% (15% among films), against a bar of 10% and 69% for predicting no change", "least_change_taken_as_resolved": "17%"}}}, "atoms_in_the_cell": {"Hf": 4, "Nb": 8, "O": 68, "Ta": 16}, "density_g_per_cm3": 6.412, "youngs_modulus_gpa": 88.775, "mean_coordination": 5.5, "mean_bond_length_angstrom": 1.97, "formation_energy_ev_per_atom": -3.044, "bulk_modulus_gpa": 59.845, "shear_modulus_gpa": 35.432, "failures": [], "structure_from_the_learned_potential": {"cubic_cell_side_angstrom": 11.225, "positions_angstrom": {"Hf": [[6.897, 0.961, 2.548], [4.704, 4.867, 9.595], [9.185, 2.076, 6.537], [4.334, 5.41, 4.203]], "Nb": [[8.623, 9.839, 4.328], [1.432, 1.368, 5.208], [3.613, 8.714, 6.179], [10.606, 5.668, 6.237], [10.033, 1.914, 3.247], [1.274, 9.655, 10.276], [0.196, 9.413, 6.544], [6.823, 1.679, 9.496]], "O": [[3.144, 9.994, 10.454], [10.427, 9.375, 4.916], [5.268, 1.671, 6.863], [5.771, 2.395, 1.769], [3.672, 10.337, 6.957], [3.172, 1.69, 1.727], [6.329, 11.036, 1.047], [0.896, 1.476, 3.284], [5.555, 4.914, 2.308], [1.355, 10.65, 0.932], [5.211, 0.662, 10.003], [4.405, 3.923, 7.757], [9.856, 9.669, 7.558], [1.421, 2.173, 11.011], [4.144, 7.343, 3.588], [10.516, 1.529, 5.085], [1.396, 7.583, 10.253], [1.202, 9.169, 8.39], [5.811, 9.003, 10.328], [7.668, 2.809, 5.365], [3.874, 4.138, 0.071], [10.049, 3.937, 6.562], [2.802, 5.427, 8.954], [6.858, 9.813, 3.448], [0.076, 7.408, 7.161], [5.823, 0.876, 4.206], [6.444, 6.15, 4.48], [4.483, 9.694, 4.601], [7.593, 2.37, 7.869], [10.619, 1.667, 1.367], [10.073, 3.715, 3.713], [1.749, 3.061, 5.841], [10.659, 9.22, 11.105], [8.412, 2.449, 2.172], [10.365, 1.497, 8.001], [8.777, 0.395, 3.401], [8.091, 1.8, 10.819], [8.585, 6.037, 2.621], [3.205, 4.266, 3.021], [6.756, 5.105, 6.997], [6.048, 5.994, 11.023], [8.068, 4.562, 0.467], [3.109, 5.405, 5.817], [5.309, 7.66, 6.298], [9.21, 9.096, 2.499], [3.154, 0.84, 4.964], [0.669, 0.098, 9.648], [6.018, 3.321, 9.735], [5.49, 6.583, 8.807], [7.881, 8.623, 5.6], [10.341, 3.13, 10.108], [0.907, 5.292, 7.568], [10.624, 4.336, 1.307], [8.953, 6.412, 6.212], [7.632, 11.08, 8.827], [1.8, 2.748, 8.341], [1.849, 8.65, 5.601], [6.371, 7.61, 1.967], [8.535, 11.163, 5.921], [4.268, 9.626, 1.653], [0.95, 11.185, 6.387], [8.266, 7.415, 11.175], [6.202, 10.341, 6.636], [3.165, 7.683, 7.778], [10.962, 6.968, 1.718], [5.161, 3.763, 5.002], [7.601, 8.111, 8.238], [11.198, 5.916, 4.452]], "Ta": [[5.205, 8.786, 3.005], [4.171, 3.333, 1.693], [1.378, 1.187, 1.327], [6.957, 6.785, 6.082], [7.921, 9.965, 7.407], [6.912, 5.853, 1.515], [0.426, 1.964, 9.28], [4.913, 10.421, 11.145], [1.594, 7.05, 8.474], [4.942, 0.217, 5.725], [9.717, 8.158, 1.012], [6.729, 7.494, 9.807], [9.268, 3.149, 0.446], [10.323, 5.431, 2.783], [6.225, 3.336, 6.425], [2.594, 4.251, 7.245]]}}, "structure_relaxed_by_dft": {"cubic_cell_side_angstrom": 11.211, "positions_angstrom": {"Hf": [[6.864, 0.96, 2.635], [4.694, 4.864, 9.585], [9.187, 2.112, 6.545], [4.354, 5.408, 4.217]], "Nb": [[8.657, 9.849, 4.353], [1.431, 1.426, 5.192], [3.611, 8.55, 5.904], [10.625, 5.663, 6.202], [10.005, 1.939, 3.251], [1.271, 9.613, 10.287], [0.279, 9.424, 6.528], [6.801, 1.665, 9.449]], "O": [[3.13, 9.996, 10.445], [10.429, 9.418, 4.887], [5.299, 1.655, 6.975], [5.738, 2.422, 1.9], [3.658, 10.156, 6.805], [3.146, 1.701, 1.737], [6.216, 11.12, 1.074], [0.882, 1.487, 3.277], [5.532, 4.928, 2.315], [1.321, 10.616, 0.932], [5.219, 0.609, 9.902], [4.4, 3.934, 7.741], [9.867, 9.628, 7.503], [1.42, 2.152, 10.98], [4.128, 7.457, 3.911], [10.495, 1.536, 5.081], [1.475, 7.617, 10.246], [1.197, 9.137, 8.358], [5.865, 9.013, 10.354], [7.66, 2.808, 5.348], [3.875, 4.134, 0.08], [10.051, 3.938, 6.582], [2.8, 5.423, 8.942], [6.833, 9.88, 3.375], [0.077, 7.374, 7.125], [5.85, 0.9, 4.328], [6.435, 6.121, 4.503], [4.483, 9.813, 4.524], [7.618, 2.42, 7.872], [10.585, 1.671, 1.353], [10.014, 3.736, 3.727], [1.672, 3.137, 5.805], [10.619, 9.182, 11.063], [8.388, 2.438, 2.174], [10.354, 1.456, 7.98], [8.78, 0.405, 3.404], [8.036, 1.775, 10.816], [8.595, 6.043, 2.592], [3.17, 4.318, 3.023], [6.748, 5.083, 7.035], [6.03, 5.975, 10.997], [8.042, 4.526, 0.46], [3.107, 5.408, 5.799], [5.349, 7.677, 6.332], [9.18, 9.093, 2.5], [3.171, 0.954, 5.044], [0.698, 0.07, 9.591], [5.986, 3.298, 9.718], [5.404, 6.624, 8.811], [7.861, 8.596, 5.545], [10.33, 3.079, 10.083], [0.9, 5.269, 7.58], [10.602, 4.31, 1.295], [8.959, 6.39, 6.156], [7.687, 11.077, 8.816], [1.831, 2.701, 8.284], [1.772, 8.601, 5.483], [6.323, 7.553, 2.032], [8.516, 11.132, 5.905], [4.262, 9.525, 1.626], [0.969, 11.196, 6.366], [8.212, 7.37, 11.202], [6.218, 10.323, 6.685], [3.087, 7.605, 7.565], [10.965, 6.967, 1.696], [5.126, 3.746, 5.015], [7.602, 8.061, 8.209], [0.025, 5.893, 4.432]], "Ta": [[5.241, 8.826, 3.018], [4.147, 3.351, 1.723], [1.355, 1.18, 1.322], [6.976, 6.763, 6.103], [7.945, 9.924, 7.419], [6.917, 5.827, 1.496], [0.448, 1.924, 9.24], [4.894, 10.417, 11.124], [1.594, 7.043, 8.43], [4.917, 0.193, 5.813], [9.68, 8.14, 1.02], [6.707, 7.473, 9.788], [9.244, 3.094, 0.427], [10.341, 5.429, 2.754], [6.219, 3.312, 6.432], [2.585, 4.253, 7.232]]}}, "run_times": ["melt and quench on the learned potential PET-MAD-S 1.6 (with VASP's single points, to correct its pressure), 4 runs (96 to 103 atoms): 5,832 to 7,157 s each on 4 vCPUs (AMD EPYC).", "r²SCAN+rVV10 relaxation in VASP, 6 runs (96 to 103 atoms): 646 to 1,594 s each on 16 vCPUs (AMD EPYC, Intel Xeon).", "r²SCAN response to a field in VASP, 4 runs (96 to 103 atoms): 1,952 to 3,382 s each on 16 vCPUs (AMD EPYC, Intel Xeon).", "r²SCAN+rVV10 force constants in VASP, 4 runs (96 to 103 atoms): 590 to 1,075 s each on 16 vCPUs (AMD EPYC, Intel Xeon).", "r²SCAN+rVV10 elastic constants in VASP, 6 runs (96 to 103 atoms): 838 to 2,617 s each on 16 vCPUs (AMD EPYC, Intel Xeon).", "HSE06 levels in VASP, 4 runs (96 to 103 atoms): 260 to 424 s each on 16 vCPUs (AMD EPYC, Intel Xeon).", "r²SCAN optical spectrum in VASP, 4 runs (96 to 103 atoms): 716 to 1,285 s each on 16 vCPUs (AMD EPYC, Intel Xeon).", "r²SCAN response to a field in VASP (again, by damped steps, as the Born charges had missed their sum rule) (96 atoms): 4,606 s on 16 vCPUs (AMD EPYC).", "melt and quench on the learned potential PET-MAD-S 1.6, 2 runs (96 atoms): 5,453 to 7,516 s each on 4 vCPUs (AMD EPYC)."]}